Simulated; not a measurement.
{"formula": "SrCuVTe3", "space_group": "P2_1/m", "property": "relaxed structure and formation energy", "method": {"name": "r²SCAN+rVV10", "program": "dft"}, "notes": ["A learned potential took the relaxation's first steps, and DFT finished it. No distortion of lower symmetry was looked for, except any that an order of spins or orbitals brings, so the crystal may be unstable against one.", "The values with spin–orbit coupling rest on a further run, with no atom moved and the spins started along c. All the others leave it out.", "The hull is built from a list of measured and predicted phases of these elements, in the same method. Most of those were relaxed by a learned potential and then loosely by DFT, which in a few left the potential's cell as it was.", "In our tests the cohesive energies of 22 transition metals missed by 0.4 eV per atom on average, and a compound carries its elements' errors in proportion.", "The states at the Fermi level are averaged over about 0.1 eV.", "A label such as Te1 counts that element's sites, in the structure's order.", "Our list of phases has no other structure of this formula, so none was compared.", "r²SCAN+rVV10 can give a metal moments that are too large, or that the real one lacks, and can choose the wrong order."], "structure": {"cell": {"a": 8.366, "b": 4.171, "c": 9.553, "beta": 106.06}, "sites": [["Sr", "2e", 0.2076, 0.25, 0.2525], ["Cu", "2e", 0.0753, 0.25, 0.5828], ["V", "2e", 0.682, 0.25, 0.1638], ["Te", "2e", 0.106, 0.25, 0.8626], ["Te", "2e", 0.5497, 0.25, 0.8567], ["Te", "2e", 0.7513, 0.25, 0.4629]], "relaxed_in": "r²SCAN+rVV10", "before_relaxation": {"source": "a calculated one from the Open Quantum Materials Database", "space_group": "P2_1/m", "cell": {"a": 8.368, "b": 4.191, "c": 9.564, "beta": 105.3}, "sites": [["Sr", "2e", 0.2036, 0.25, 0.2535], ["Cu", "2e", 0.0742, 0.25, 0.584], ["V", "2e", 0.6813, 0.25, 0.1651], ["Te", "2e", 0.1103, 0.25, 0.8681], ["Te", "2e", 0.5486, 0.25, 0.8597], ["Te", "2e", 0.7459, 0.25, 0.4623]]}}, "values": {"formation_energy_eV_per_atom": -0.884, "energy_above_hull_meV_per_atom": 69, "cohesive_energy_eV_per_atom": 3.97, "band_gap_eV": 0.0, "states_at_fermi_level_per_eV_per_atom": 0.47, "unenhanced_sommerfeld_coefficient_mJ_per_K2_per_mol_of_atoms": 1.11, "density_g_per_cm3": 6.06, "volume_Å3_per_atom": 26.69, "magnetic_order": "ferromagnetic", "kind_of_order_is_decided_in_this_method": true, "net_moment_μB_per_formula_unit": 2.05, "formation_energy_with_spin_orbit_eV_per_atom": -0.879, "band_gap_with_spin_orbit_eV": 0.0, "states_at_fermi_level_with_spin_orbit_per_eV_per_atom": 0.55, "dimensions_of_bonding": 3, "is_polar": false, "nearest_neighbours_Å": {"Cu–Te": 2.61, "V–Te": 2.75, "Sr–Te": 3.28}, "neighbours": {"Sr": "7 Te at 3.28 to 3.58 Å", "Cu": "4 Te (1 at 2.61, 1 at 2.63 and 2 at 2.64 Å) and 2 Cu at 2.71 Å [CuTe₄ tetrahedron, angles 104 to 118°]", "V": "6 Te at 2.75 to 2.83 Å [VTe₆ octahedron, angles 82 to 98°]", "Te1": "1 Cu at 2.61 Å, 2 V at 2.79 Å and 3 Sr (2 at 3.29 and 1 at 3.58 Å)", "Te2": "3 V (2 at 2.82 and 1 at 2.83 Å) and 2 Sr at 3.28 Å", "Te3": "3 Cu (1 at 2.63 and 2 at 2.64 Å), 1 V at 2.75 Å and 2 Sr at 3.37 Å"}, "shortest_distances_of_other_pairs_Å": {"Cu–V": 3.41, "Sr–Cu": 3.62}, "lowest_mixture_of_other_formulas": [{"formula": "VTe2", "space_group": "Pa-3", "share_of_atoms": 0.5, "formation_energy_eV_per_atom": -0.547, "structure_is_by_analogy": true}, {"formula": "SrTe", "space_group": "Fm-3m", "share_of_atoms": 0.333, "formation_energy_eV_per_atom": -2.04, "structure_is_from": "the Materials Project"}, {"formula": "Cu", "share_of_atoms": 0.167}], "energy_above_that_mixture_meV_per_atom": 69}, "notes_on_the_results": {"notes": ["Through its 7 Te, Sr shares faces with 2 Sr, edges with 2 Sr, 3 Cu and 4 V, and corners with 3 Cu and 6 V. Through its 4 Te, Cu shares edges with 3 Sr, 2 Cu and 2 V, and corners with 3 Sr, 2 Cu (Cu–Te–Cu 104°) and 1 V. Through its 6 Te, V shares edges with 4 Sr, 2 Cu and 4 V, and corners with 6 Sr and 1 Cu.", "The formation energy is relative to fcc Sr (ferromagnetic in r²SCAN+rVV10, unlike the real metal; the moments lower that metal by about 8 meV per Sr atom), fcc Cu, bcc V and trigonal Te."], "on_the_method": {"known_error": "On compounds with a large volume per atom in our tests, it missed measured formation enthalpies by 0.06 eV per atom and volumes by 1.7% on average. Its competing phases and elements may have used any of our builds. Put on one zero, their energies agreed within 0.13 meV per atom in nine of ten, but about one magnetic run in fifty ended in another state."}}, "run_times": {"relaxation_and_ground_state": ["The learned potential PET-OMat, first guess at the structure, which DFT may not use (12 atoms): 10 s on 4 vCPUs (AMD EPYC).", "r²SCAN+rVV10 single point (12 atoms, 36 k-points, spin-polarised): 24 s on 4 vCPUs (AMD EPYC).", "r²SCAN+rVV10 single point, 17 runs: from 14 s (12 atoms, 144 k-points, light settings) to 3.2 min (48 atoms, 48 k-points, spin-polarised, light settings) on 16 vCPUs (AMD EPYC), summing to 12 min.", "r²SCAN+rVV10 relaxation (12 atoms, 120 k-points, spin-polarised, 6 steps): 39 s on 16 vCPUs (AMD EPYC).", "r²SCAN+rVV10 single point with band energies, 3 runs (12 atoms, 280 k-points, spin-polarised): from 31 s (bands at 10 k-points) to 61 s (bands at 222 k-points) on 16 vCPUs (AMD EPYC), summing to 2.3 min.", "r²SCAN+rVV10 single point with density of states (12 atoms, 70 k-points, 560-point k-mesh for the density of states, spin-polarised): 25 s on 16 vCPUs (AMD EPYC).", "r²SCAN+rVV10+SOC single point with density of states (12 atoms, 70 k-points, 560-point k-mesh for the density of states): 2.3 min on 16 vCPUs (AMD EPYC).", "Together these used 4.8 vCPU-hours."]}}